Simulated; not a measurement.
{"material": "amorphous TiO₂", "defect": "S in place of O", "method": "These results are calculated by density functional theory, in the hybrid HSE06 unless a key names another functional. The film is modelled by 6 periodic cells, with no surface, which were chosen from 8 for a low energy and a wide gap. First the learned potential PET-MAD-S 1.6 quenched them from the melt at about 50 K/ps, with springs to keep hot anions from pairing. r²SCAN then aged each by keeping whichever of over 100 local disturbances lowered it, and r²SCAN+rVV10 relaxed it to zero stress. Plain r²SCAN then relaxed its atoms once more. Each site is a random O atom of a cell. The film only relaxes about the defect, and isn't melted or annealed with it, so an impurity that was there during growth may be bonded otherwise. Our plane-wave PAW DFT code relaxed each charge at fixed volume and spin, first in r²SCAN (500 eV) from distorted starts and from the neighbouring charges' structures, and then in HSE06 (450 eV) from the best of those, at Γ. Spin–orbit coupling and zero-point motion are left out. Charged cells have Kumagai and Oba's correction, and vertical levels that of Gake et al., both in our own code, with the film's dielectric constants from perturbation theory in r²SCAN, at Γ in one to three of its cells.", "known_error": "In our tests, mostly on vacancies, H and main-group guests in oxides and nitrides, a site's thermodynamic level in HSE06 moved by 0.05 eV in VASP at the same structures (root mean square), by 0.2 in a cell four times as large, and by 0.2 with 60% more starts, which moved a mean of six sites by 0.1. Most hardly moved, and a few by 1 eV or more. Those starts moved HSE06's vertical levels by 0.4 eV, and formation energies in both HSE06 and r²SCAN by 0.2, apart from two sites in Si₃N₄. Where we compared them, HSE06's gaps of such cells lay from about 1.5 eV under measured ones (SiO₂ and AlN) to about 1 over (Nb₂O₅), so whether a level near an edge is in a real film's gap isn't settled.", "check_against_measurements": "In HSE06, eleven vertical levels in amorphous oxides were 0.9 eV from measured absorption, photoemission and detrapping energies (root mean square), which misses our bar of 0.6, though an absorption also has the attraction that these leave out. The error in a change was 1.2 eV, against 2.1 for predicting none. HSE06's thermodynamic levels in two silicate glasses failed against redox potentials in melts: under 80% of pairs were in order, and changes were worse than predicting none. A melt compensates each charge and these cells don't, and the errors follow the defect's charge, by about 1 eV for each unit.", "definitions": "A level is the Fermi level at which two relaxed charges are equal in energy, whatever barrier lies between them. A vertical level keeps the atoms of its first charge, and has no attraction between electron and hole. Each method's edges are its own highest filled and lowest empty levels of the same cell with nothing added. They can be tail states, and they and the film's own traps can lie on the miscoordinated atoms that a fast quench leaves. U is the level at which a charge gains an electron less that at which it loses one. It is given only at sites where every carrier is on or beside the defect, so its mean needn't be the difference of the mean levels. A carrier counts as spread if under about half of it lies in a sphere of 15 atoms' volume. So small a cell can't hold a shallow, hydrogen-like state. A state with no unpaired electron is spin-restricted. Each method has its own state of each charge, which is the lowest that it found, except that one with a spread carrier has to be 0.7 eV lower to count, and one with a carrier trapped elsewhere 0.5 eV. Charges that weren't tried can be lower, as the film itself can trap further carriers. A bond is any contact within 0.45 Å of the covalent radii's sum that no third atom bridges at over 80°. Formation energies have the Fermi level at the method's own valence edge, and exchange atoms with orthorhombic S₈ and O₂ molecules. They leave out what the glass itself gained, where undoing the defect shows a gain. An atom's spin or share is that in its Voronoi cell.", "charges_tried": ["+2", "+1", "0", "−1"], "site": "1 of 6", "place_angstrom": [8.31, 1.38, 9.09], "bonds_of_the_O_that_was_there_in_r2scan": "Ti at 1.89, Ti at 1.91, Ti at 2.00 Å", "the_host_cells_atoms_by_number_of_bonds_in_r2scan": {"O": {"2": 14, "3": 55, "4": 3}, "Ti": {"4": 1, "5": 11, "6": 22, "7": 2}}, "structure_before_relaxing_made_from_the_r2scan_host": {"lattice_angstrom": [[10.664, 0.099, 0.021], [0.099, 10.546, 0.112], [0.021, 0.118, 11.075]], "positions_angstrom": {"O1": [8.8, 3.4, 10.56], "O2": [9.72, 7.33, 10.16], "O3": [4.75, 6.49, 8.78], "O4": [3.1, 1.81, 10.62], "O5": [5.94, 9.86, 2.09], "O6": [5.13, 2.06, 8.07], "O7": [6.82, 10.5, 8.27], "O8": [3.29, 4.92, 2.75], "O9": [7.16, 10.32, 5.16], "O10": [10.29, 5.09, 1.02], "O11": [1.79, 2.48, 8.04], "O12": [2.86, 7.14, 7.31], "O13": [4.77, 0.85, 5.67], "O14": [10.26, 10.37, 5.11], "O15": [7.7, 7.9, 4.35], "O16": [4.46, 7.49, 2.28], "O17": [3.17, 9.18, 0.49], "O18": [6.52, 1.99, 11.0], "O19": [8.03, 10.03, 11.21], "O20": [10.56, 7.24, 7.83], "O21": [1.97, 7.42, 9.89], "O22": [2.68, 9.36, 2.98], "O23": [3.44, 0.05, 8.22], "O24": [3.84, 6.53, 4.94], "O25": [1.55, 10.35, 9.68], "O26": [4.18, 1.03, 3.21], "O27": [5.15, 9.0, 4.48], "O28": [8.65, 10.0, 3.05], "O29": [1.54, 6.83, 1.8], "O30": [9.84, 3.79, 7.91], "O31": [1.67, 1.27, 3.7], "O32": [7.6, 3.96, 4.65], "O33": [9.68, 2.14, 3.57], "O34": [9.09, 7.87, 1.73], "O35": [2.23, 4.7, 11.14], "O36": [9.08, 6.11, 3.54], "O37": [8.79, 5.57, 6.03], "O38": [9.51, 9.46, 8.94], "O39": [1.17, 9.17, 7.6], "O40": [0.3, 9.16, 2.86], "O41": [4.83, 3.27, 4.34], "O42": [8.1, 3.45, 1.87], "O43": [4.47, 4.78, 6.66], "O44": [0.3, 9.07, 0.34], "O45": [8.47, 1.62, 6.17], "O46": [6.2, 7.94, 11.08], "O47": [2.41, 3.32, 5.16], "O48": [3.74, 4.14, 9.2], "O49": [6.92, 1.63, 3.42], "O50": [5.19, 10.28, 10.47], "O51": [0.47, 2.68, 10.43], "O52": [5.61, 3.86, 1.54], "O53": [7.49, 5.64, 0.33], "O54": [6.21, 4.44, 9.73], "O55": [10.56, 7.53, 4.98], "O56": [2.18, 8.62, 5.2], "O57": [6.32, 6.72, 5.97], "O58": [9.71, 1.13, 1.04], "O59": [5.24, 8.75, 7.02], "O60": [1.5, 4.92, 8.7], "O61": [6.12, 5.5, 3.34], "O62": [4.41, 6.05, 11.19], "O63": [0.78, 4.79, 3.56], "O64": [0.85, 3.05, 1.94], "O65": [8.29, 8.88, 6.92], "O66": [10.45, 3.67, 5.52], "O67": [1.2, 5.61, 6.14], "O68": [10.38, 1.09, 7.86], "O69": [7.39, 6.85, 8.74], "O70": [2.15, 0.57, 5.9], "O71": [7.06, 3.81, 7.34], "Ti72": [9.82, 2.92, 1.1], "Ti73": [3.1, 5.91, 9.79], "Ti74": [6.64, 3.42, 3.13], "Ti75": [5.33, 3.8, 8.12], "Ti76": [3.32, 10.65, 10.24], "Ti77": [4.73, 5.55, 1.94], "Ti78": [8.93, 7.76, 8.34], "Ti79": [7.44, 5.97, 4.61], "Ti80": [0.98, 4.05, 7.27], "Ti81": [3.41, 1.68, 4.71], "Ti82": [3.72, 8.1, 3.95], "Ti83": [9.38, 8.11, 3.58], "Ti84": [5.81, 10.7, 3.7], "Ti85": [1.64, 8.59, 1.57], "Ti86": [0.62, 2.85, 3.87], "Ti87": [0.65, 8.61, 9.5], "Ti88": [4.6, 6.89, 6.95], "Ti89": [1.29, 10.05, 4.34], "Ti90": [9.83, 2.5, 9.2], "Ti91": [6.24, 6.41, 10.04], "Ti92": [1.54, 0.41, 7.6], "Ti93": [1.39, 4.95, 1.73], "Ti94": [1.28, 7.54, 6.52], "Ti95": [9.12, 6.42, 0.58], "Ti96": [3.77, 4.58, 4.9], "Ti97": [5.05, 0.29, 7.38], "Ti98": [10.35, 5.62, 4.93], "Ti99": [9.4, 9.91, 1.3], "Ti100": [5.06, 8.83, 0.93], "Ti101": [8.68, 0.77, 4.37], "Ti102": [2.23, 3.2, 9.84], "Ti103": [8.46, 3.6, 6.33], "Ti104": [6.75, 8.65, 5.86], "Ti105": [7.0, 3.58, 0.18], "Ti106": [6.84, 0.49, 10.09], "Ti107": [8.76, 10.77, 7.73], "S108": [8.31, 1.38, 9.09]}}, "gap_in_hse06_ev": 4.27, "gap_in_r2scan_ev": 3.01, "levels": [{"charges": "+2/+1", "above_valence_edge_in_hse06_ev": 3.8, "below_conduction_edge_in_hse06_ev": 0.47, "above_valence_edge_in_r2scan_ev": 2.83}, {"charges": "+1/0", "above_valence_edge_in_hse06_ev": 1.76, "below_conduction_edge_in_hse06_ev": 2.51, "above_valence_edge_in_r2scan_ev": 1.09}, {"charges": "0/−1", "above_valence_edge_in_hse06_ev": 3.74, "below_conduction_edge_in_hse06_ev": 0.53, "above_valence_edge_in_r2scan_ev": 2.93, "notes_on_hse06": ["Here the spin changes on the atoms beside the S, and hardly on the S itself."]}, {"charges": "+2/0", "above_valence_edge_in_hse06_ev": 2.78, "below_conduction_edge_in_hse06_ev": 1.49, "above_valence_edge_in_r2scan_ev": 1.96}], "vertical_levels": [{"from_charge": "+1", "to_charge": "+2", "above_valence_edge_in_hse06_ev": 0.28, "below_conduction_edge_in_hse06_ev": 3.99}, {"from_charge": "+1", "to_charge": "0", "above_valence_edge_in_hse06_ev": 2.73, "below_conduction_edge_in_hse06_ev": 1.54}, {"from_charge": "0", "to_charge": "+1", "above_valence_edge_in_hse06_ev": 0.81, "below_conduction_edge_in_hse06_ev": 3.46}, {"from_charge": "−1", "to_charge": "0", "above_valence_edge_in_hse06_ev": 2.99, "below_conduction_edge_in_hse06_ev": 1.28}], "u_by_charge_in_hse06_ev": {"+1": -2.04, "0": 1.98}, "states_in_hse06": [{"charge": "+2", "unpaired_electrons": 0, "carriers": "on or beside the defect", "lowest_of_the_charges_tried_at_fermi_levels": "below 2.78 eV", "formation_energy_in_r2scan_ev": -0.12, "correction_included_in_hse06_ev": 0.24, "bonds_of_the_added_S": "O at 1.67, Ti at 2.52, Ti at 2.54 Å", "new_bonds_between_anions": ["O7–S108 at 1.67 Å"], "unpaired_electrons_tried_in_either_method": [0, 2], "starts": {"HSE06": 1, "r²SCAN": 18}, "largest_force_ev_per_angstrom": 0.02, "relaxed_positions_of_atoms_that_moved_over_0.15_angstrom": {"O1": [8.64, 3.09, 10.49], "O5": [5.91, 9.65, 1.6], "O6": [4.94, 2.19, 7.98], "O7": [7.07, 10.99, 7.87], "O11": [1.61, 2.51, 7.99], "O12": [2.78, 6.98, 7.44], "O13": [4.42, 0.8, 5.83], "O14": [9.65, 10.04, 5.72], "O16": [4.41, 7.44, 2.46], "O17": [3.25, 9.09, 0.41], "O18": [6.49, 1.82, 11.56], "O19": [8.25, 10.01, 11.26], "O20": [10.44, 7.2, 7.66], "O23": [3.23, 0.17, 8.11], "O26": [4.83, 0.96, 3.13], "O27": [5.27, 9.03, 4.31], "O28": [8.51, 9.91, 3.09], "O31": [2.23, 1.31, 3.61], "O32": [7.74, 3.96, 4.58], "O33": [10.43, 1.37, 3.95], "O35": [2.3, 4.51, 11.37], "O41": [5.03, 3.3, 4.34], "O45": [8.5, 1.76, 6.05], "O46": [6.19, 8.18, 10.61], "O47": [2.61, 3.3, 5.03], "O48": [3.62, 4.25, 9.15], "O49": [7.27, 1.58, 3.41], "O50": [5.15, 10.51, 9.86], "O54": [6.11, 4.33, 9.85], "O58": [9.75, 1.17, 1.24], "O60": [1.35, 4.95, 8.74], "O62": [4.76, 6.39, 11.45], "O64": [0.74, 3.0, 2.08], "O65": [7.97, 8.7, 7.12], "O68": [10.23, 1.03, 7.95], "O69": [7.5, 6.52, 8.76], "O70": [1.45, 0.54, 5.84], "O71": [6.92, 3.92, 7.24], "Ti73": [2.79, 6.11, 9.05], "Ti74": [6.83, 3.33, 3.13], "Ti77": [4.84, 5.5, 2.08], "Ti78": [8.9, 7.62, 8.4], "Ti80": [0.84, 3.99, 7.24], "Ti81": [3.89, 1.78, 4.44], "Ti84": [6.32, 10.42, 3.36], "Ti86": [0.94, 2.76, 3.95], "Ti89": [1.42, 10.25, 4.23], "Ti92": [1.4, 0.45, 7.56], "Ti97": [4.92, 0.43, 7.52], "Ti100": [4.86, 8.22, 0.81], "Ti101": [8.75, 0.78, 4.51], "Ti102": [2.23, 3.34, 9.95], "Ti106": [6.49, 0.18, 10.95], "Ti107": [8.9, 10.46, 7.34], "S108": [7.47, 1.46, 8.99]}}, {"charge": "+1", "unpaired_electrons": 1, "carriers": "on or beside the defect", "formation_energy_in_r2scan_ev": 2.71, "correction_included_in_hse06_ev": 0.13, "bonds_of_the_added_S": "Ti at 2.35, Ti at 2.42, Ti at 2.59 Å", "atoms_with_most_spin": [{"atom": "S108", "spin": 0.77}], "other_minima": [{"uncorrected_energy_over_this_in_hse06_ev": -0.25, "unpaired_electrons": 1, "carriers": "some trapped elsewhere in the film"}], "unpaired_electrons_tried_in_either_method": [1], "starts": {"HSE06": 2, "r²SCAN": 17}, "largest_force_ev_per_angstrom": 0.017, "relaxed_positions_of_atoms_that_moved_over_0.15_angstrom": {"O5": [5.76, 9.86, 1.67], "O6": [5.33, 2.15, 8.28], "O7": [6.83, 10.24, 7.39], "O9": [7.15, 10.38, 4.94], "O11": [1.62, 2.44, 8.09], "O12": [2.78, 6.9, 7.46], "O13": [4.56, 1.01, 6.06], "O16": [4.53, 7.44, 2.57], "O18": [6.51, 1.93, 11.37], "O19": [8.18, 9.98, 11.28], "O23": [3.28, 0.18, 8.19], "O26": [4.3, 0.91, 3.42], "O38": [9.43, 9.41, 8.8], "O41": [4.7, 3.23, 4.4], "O46": [6.16, 8.27, 10.77], "O47": [2.42, 3.33, 5.47], "O49": [6.92, 1.65, 3.26], "O50": [5.18, 10.51, 9.9], "O57": [6.37, 6.84, 6.07], "O59": [4.98, 8.67, 6.97], "O61": [6.1, 5.44, 3.49], "O62": [4.71, 6.44, 11.5], "O65": [8.45, 8.69, 6.7], "O70": [2.01, 0.54, 5.89], "Ti73": [2.82, 6.02, 9.1], "Ti77": [4.77, 5.5, 2.12], "Ti80": [1.01, 3.86, 7.03], "Ti81": [3.46, 1.68, 4.87], "Ti82": [3.72, 8.18, 4.15], "Ti84": [5.92, 10.62, 3.43], "Ti97": [5.08, 0.45, 7.72], "Ti100": [4.81, 8.23, 0.9], "Ti104": [6.63, 8.85, 5.94], "Ti106": [6.44, 0.19, 11.03], "Ti107": [8.79, 10.53, 7.33], "S108": [7.95, 1.12, 9.14]}}, {"charge": "0", "unpaired_electrons": 0, "lowest_of_the_charges_tried_at_fermi_levels": "above 2.78 eV and below 3.74 eV", "formation_energy_in_r2scan_ev": 3.8, "bonds_of_the_added_S": "Ti at 2.27, Ti at 2.31, Ti at 2.55 Å", "unpaired_electrons_tried_in_either_method": [0, 2], "starts": {"HSE06": 1, "r²SCAN": 13}, "largest_force_ev_per_angstrom": 0.029, "relaxed_positions_of_atoms_that_moved_over_0.15_angstrom": {"O5": [5.8, 9.84, 1.63], "O6": [5.14, 2.27, 8.22], "O7": [6.76, 10.25, 7.42], "O9": [7.16, 10.39, 4.95], "O12": [2.77, 6.91, 7.45], "O13": [4.56, 1.0, 6.02], "O16": [4.54, 7.46, 2.54], "O18": [6.54, 1.94, 11.46], "O19": [8.19, 9.93, 11.29], "O23": [3.28, 0.16, 8.17], "O26": [4.36, 0.91, 3.36], "O46": [6.14, 8.28, 10.69], "O50": [5.18, 10.58, 9.9], "O57": [6.38, 6.82, 6.08], "O59": [4.94, 8.64, 6.9], "O61": [6.1, 5.48, 3.49], "O62": [4.72, 6.45, 11.49], "O65": [8.41, 8.73, 6.79], "O70": [2.0, 0.56, 5.87], "Ti73": [2.81, 6.03, 9.08], "Ti75": [5.33, 4.0, 8.19], "Ti77": [4.79, 5.53, 2.11], "Ti80": [0.94, 3.88, 7.09], "Ti82": [3.74, 8.19, 4.13], "Ti84": [5.99, 10.61, 3.4], "Ti97": [5.06, 0.55, 7.72], "Ti100": [4.84, 8.27, 0.88], "Ti104": [6.63, 8.88, 5.97], "Ti106": [6.5, 0.24, 10.97], "Ti107": [8.75, 10.59, 7.52], "S108": [7.81, 1.34, 9.07]}}, {"charge": "−1", "unpaired_electrons": 1, "carriers": "on or beside the defect", "lowest_of_the_charges_tried_at_fermi_levels": "above 3.74 eV", "formation_energy_in_r2scan_ev": 6.73, "correction_included_in_hse06_ev": -0.05, "bonds_of_the_added_S": "Ti at 2.28, Ti at 2.36, Ti at 2.48 Å", "atoms_with_most_spin": [{"atom": "Ti107", "spin": 0.82, "from_the_added_atom_angstrom": 2.4, "bonds": "O at 2.02, O at 2.05, O at 2.09, O at 2.10, O at 2.15, S at 2.36 Å"}], "other_minima": [{"uncorrected_energy_over_this_in_hse06_ev": -0.07, "unpaired_electrons": 1, "carriers": "some trapped elsewhere in the film"}, {"uncorrected_energy_over_this_in_hse06_ev": 0.1, "unpaired_electrons": 1}, {"uncorrected_energy_over_this_in_hse06_ev": 0.33, "unpaired_electrons": 1}], "unpaired_electrons_tried_in_either_method": [1], "starts": {"HSE06": 4, "r²SCAN": 12}, "largest_force_ev_per_angstrom": 0.027, "relaxed_positions_of_atoms_that_moved_over_0.15_angstrom": {"O3": [4.81, 6.37, 8.68], "O5": [5.83, 9.82, 1.61], "O6": [5.12, 2.28, 8.19], "O7": [6.72, 10.22, 7.39], "O9": [7.16, 10.37, 4.94], "O12": [2.77, 6.9, 7.45], "O13": [4.55, 1.01, 5.99], "O16": [4.53, 7.47, 2.51], "O18": [6.54, 1.94, 11.49], "O19": [8.19, 9.92, 11.29], "O23": [3.28, 0.17, 8.15], "O26": [4.39, 0.89, 3.32], "O27": [5.25, 9.09, 4.4], "O45": [8.46, 1.73, 6.01], "O46": [6.12, 8.26, 10.65], "O50": [5.18, 10.59, 9.88], "O59": [4.91, 8.6, 6.85], "O62": [4.71, 6.45, 11.46], "O65": [8.36, 8.63, 6.79], "O70": [1.99, 0.56, 5.85], "O71": [7.0, 3.96, 7.33], "Ti73": [2.81, 6.05, 9.08], "Ti75": [5.3, 4.01, 8.19], "Ti80": [0.88, 3.92, 7.15], "Ti82": [3.75, 8.19, 4.11], "Ti84": [6.03, 10.59, 3.37], "Ti97": [5.07, 0.56, 7.69], "Ti100": [4.86, 8.3, 0.85], "Ti104": [6.63, 8.85, 5.97], "Ti106": [6.54, 0.27, 10.91], "Ti107": [8.77, 10.59, 7.43], "S108": [7.79, 1.36, 9.06]}}]}